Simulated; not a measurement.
{"formula": "Zn(N3)2", "space_group": "P2_1/c", "property": "lattice thermal conductivity", "of": {"temperature_K": 600}, "method": {"name": "the phonons' Boltzmann equation with three-phonon, four-phonon and isotope scattering, and wave-like tunnelling between branches, on forces from r²SCAN+rVV10", "program": "The DFT code, phono3py 4.13 and FourPhonon 1.3, with our own scripts for the force constants", "known_error": "In our tests near 300 K, some in PBEsol, crystals that were too anharmonic for this method or had imaginary modes came out at 0.3 to 4 times the measured value."}, "notes": ["An element's sites are numbered in the order in which the structure lists them.", "Wavevectors q are in the reciprocal axes of the conventional cell.", "The remaining notes are on the crystal's structure and ground state.", "r²SCAN makes azides too stable beside N₂. So an azide can seem stable though the real one would release energy by giving off N₂.", "The gap in r²SCAN+rVV10 is typically 20 to 30% too narrow, by our tests."], "caution": "Some of these results are doubtful; see the notes after them.", "values": {"conductivity_W_per_m_K": null}, "structure": {"cell": {"a": 3.433, "b": 16.053, "c": 7.275, "beta": 111.31}, "sites": [["Zn", "4e", 0.0558, 0.0847, 0.1026], ["N", "4e", 0.1604, 0.5378, 0.6741], ["N", "4e", 0.1965, 0.74, 0.6392], ["N", "4e", 0.2962, 0.7016, 0.2324], ["N", "4e", 0.3633, 0.0961, 0.5355], ["N", "4e", 0.3938, 0.6386, 0.3318], ["N", "4e", 0.4065, 0.5677, 0.8233]], "relaxed_in": "r²SCAN+rVV10", "starting_structure": "a calculated one from the Materials Project"}, "ground_state": {"method": "r²SCAN+rVV10", "program": "dft", "energy_above_hull_meV_per_atom": 405, "magnetic_order": "none"}, "notes_on_the_results": {"notes": ["The conductivity isn't settled, since at 600 K the calculated widths of its phonons are on average 68.3% of their frequencies, counting none as over 100%, and we trust this perturbation theory only up to 8%. Without four-phonon scattering, whose calculated rates are unsure once they are so high, the mean width would be 9.7%. The fitted force constants give no imaginary phonon.", "Much of the heat would pass by tunnelling between modes, which this method overestimates in a crystal of weakly bound layers, chains or molecules. The solution itself came to 1.46 W/(m K), as a mean over directions. That and the figures below may be far off, and count as no values. In our tests, crystals that were too anharmonic mostly came out at 0.4 to 0.9 times their measured conductivities, but CuI at 4 times. The force constants were fitted to the forces in 70 randomly displaced supercells, with Born charges found by perturbation theory with r²SCAN.", "By direction, the solution came to 0.51 W/(m K) along a, 1.87 along b and 1.40 along c, and its principal values are 0.30, 1.87 and 2.20. The lowest lies 19° from a. The lowest isn't settled, since much of it is tunnelling between modes, which this method overestimates across weakly bound layers or chains. The middle principal value, 1.87, may be too high, since 99% of it is tunnelling between modes, which this method overestimates across weakly bound chains or molecules.", "The heat capacity is 2.53 MJ/(m³ K). In displacements as large as classical thermal motion's, the cubic forces are 24% of the harmonic ones. The strongest bonds set that figure, which says little of a loosely held atom. Over all the modes, most of which carry little heat, the phonons' widths are on average 68.3% of their frequencies, and would be 9.7% without four-phonon scattering. Four-phonon collisions make 74% of the scattering of those that carry the heat.", "Half of the heat is carried by phonons below 37 cm⁻¹, and nine tenths below 275, in a spectrum that reaches 2273 and whose widest gap runs from 1386 to 2182. Half is carried by free paths of over 0.59 nm, in modes that hold 0.54% of the heat capacity. Half is carried by phonons that are faster than 1.9 km/s, and half by those that live longer than 0.25 ps. These medians follow whichever modes still carry the heat, so more scattering can raise them.", "By frequency, in steps of 50 cm⁻¹ from zero, the shares of the heat are 63, 14, 5, 5, 0 and 8%, with 4% above 300. By branch, counted from the lowest at each wavevector, the first 6 carry 19, 28, 8, 4, 4 and 2%, and the other 78 together 34%.", "These are the 8 modes with the largest shares of the heat on this mesh of 195 wavevectors, each with its number of equivalent wavevectors, its frequency, speed and lifetime, and their joint share: branch 1 at q = (1/13, 0, 0), ×2, 15 cm⁻¹, 2.1 km/s, 2.6 ps, 5.2%; branch 2 at q = (1/13, 0, 0), ×2, 17 cm⁻¹, 2.2 km/s, 2.3 ps, 5.2%; branch 2 at q = (1/13, 0, −1/5), ×2, 20 cm⁻¹, 2.2 km/s, 1.6 ps, 4.3%; branch 2 at q = (0, 1/3, 0), ×2, 19 cm⁻¹, 2.6 km/s, 1.4 ps, 4.0%; branch 2 at q = (0, 1/3, 1/5), ×4, 25 cm⁻¹, 2.1 km/s, 1.0 ps, 3.9%; branch 1 at q = (0, 0, 1/5), ×2, 20 cm⁻¹, 2.0 km/s, 1.3 ps, 2.9%; branch 1 at q = (1/13, 1/3, 0), ×4, 20 cm⁻¹, 2.2 km/s, 0.60 ps, 2.4%; branch 2 at q = (2/13, 0, −1/5), ×2, 28 cm⁻¹, 1.8 km/s, 1.9 ps, 2.2%. The modes nearest Γ also stand for the longer waves that the mesh misses, so their shares, and those of the lowest frequencies, depend on the mesh. The four-phonon rates are sampled at random, so the lifetime and share of a mode that is scattered mostly that way can be far off.", "It would be 26% higher without four-phonon scattering, the same with one isotope of each element, and the same by relaxation times, which treat every collision as resisting the flow. Tunnelling between modes gives 97% of it, or 1.4 W/(m K), which is left out of the shares of the heat above. In grains of 100 nm, whose walls scatter every phonon, it is 1.46 W/(m K), or 100% as much. Of the heat in those grains, tunnelling aside, half is carried below 38 cm⁻¹ and nine tenths below 278, and the lowest three branches carry 55%. Tunnelling isn't calculated again for the mean values without four-phonon scattering, with one isotope of each element and in grains, but is held at 1.4 W/(m K).", "By the fitted force constants, the lowest optical mode at Γ is 35 cm⁻¹, moving the atoms mostly along a, with 52% of its kinetic energy on N (12% on N4 and 11% on N6) and 48% on Zn; and the lowest mode of the waves that double the cell, at q = (0, 1/2, 0), is 19 cm⁻¹, moving the atoms mostly along a, with 55% of its kinetic energy on N and 45% on Zn. Under 40 cm⁻¹ the fit can be off by tens of cm⁻¹, and can hide a weak instability.", "At 600 K its phonons are strongly damped. Heat then also shifts their frequencies, which is left out, and can change the value by a third or more. The widths and the four-phonon share may be too high, and the conductivity too low, since the crystal has stiff bonds, with phonons up to 2273 cm⁻¹, and where such bonds swing, as in a molecular ion, this method can overstate four-phonon scattering.", "In its harmonic spectrum, by frozen waves, a mode at Γ or on the zone's boundary is too soft, beside the calculation's noise, to be sure of its frequency or that it's real."]}, "run_times": {"this_property": ["Drawing of randomly displaced supercells: 3 s on 4 vCPUs (AMD EPYC).", "r²SCAN+rVV10 single point, 13 runs: from 9 s (84 atoms, 4 k-points) to 67 s (140 atoms, 2 k-points) on 4 vCPUs, summing to 6.8 min.", "r²SCAN+rVV10 single point, 56 runs: from 6 s (112 atoms, 2 k-points) to 41 s (140 atoms, 4 k-points) on 16 vCPUs, summing to 14 min.", "r²SCAN+rVV10 single point, 5 runs: from 3 s (84 atoms, 12 k-points) to 3 s (140 atoms, 4 k-points) on one H100 GPU, summing to 15 s.", "r²SCAN DFPT permittivity and Born charges with their ground state (28 atoms, 28 k-points, further k-points of its own for the field's response): 14 s on 16 vCPUs (AMD EPYC).", "phono3py and FourPhonon, phonon Boltzmann transport with three-phonon scattering and randomly sampled four-phonon processes, after a fit of force constants to given forces (28 atoms, 195 three-phonon q-points): 17 min on 16 vCPUs (AMD EPYC).", "Together these used 8.8 vCPU-hours and 15 s of an H100."]}}